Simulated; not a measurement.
{"formula": "CdZnSi2As4", "space_group": "I-4", "property": "lattice thermal conductivity", "of": {"temperature_K": 600}, "method": {"name": "the phonons' Boltzmann equation with three-phonon, four-phonon and isotope scattering, and wave-like tunnelling between branches, on forces from r²SCAN", "program": "The DFT code, phono3py 4.13 and FourPhonon 1.3, with our own scripts for the force constants", "known_error": "In our test of r²SCAN near 300 K on 44 crystals that are bonded in three dimensions, it lay typically 13% above single crystals' measured values and 50% above polycrystals', and one in ten was off by a factor of 2."}, "notes": ["Cd and Zn are ordered here on sites with like surroundings, over which a real sample may mix them at random. The conductivity is the ordered model's. Scattering by disorder is left out, so the disordered alloy's may be several times lower, above all where it mixes unlike masses.", "The conductivity is a mean over directions, for the perfect lattice as it is at 0 K, whether or not that survives to this temperature.", "The force constants were fitted to the forces in 178 randomly displaced supercells, with Born charges found by perturbation theory with r²SCAN.", "The strongest bonds set the cubic forces' share, which says little of a loosely held atom.", "The carriers' medians are weighted by the heat that each mode carries, and that of the free path needn't be the product of the other two. These medians follow whichever modes still carry the heat, so more scattering can raise them.", "Branches are counted from the lowest at each wavevector.", "The phonons' mesh has 1,210 wavevectors, and a listed mode's share of the heat is that of all its equivalent wavevectors together. The modes nearest Γ also stand for the longer waves that the mesh misses, so their shares, and those of the lowest frequencies, depend on the mesh. The four-phonon rates are sampled at random, so the lifetime and share of a mode that is scattered mostly that way can be far off.", "Tunnelling between branches is in the conductivity, and is left out of the shares of the heat and of the medians.", "The grains' walls are taken to scatter every phonon. The values by axis within one grain have the bulk crystal's tunnelling.", "Wavevectors q are in the reciprocal axes of the conventional cell.", "The remaining notes are on the crystal's structure and ground state.", "The gap in r²SCAN is typically 20 to 30% too narrow, by our tests."], "values": {"conductivity_W_per_m_K": 4.9, "conductivity_by_axis_W_per_m_K": {"a": 5.1, "b": 5.1, "c": 4.6}, "isotopically_pure_conductivity_W_per_m_K": 5.0, "conductivity_in_100_nm_grains_W_per_m_K": 2.6, "conductivity_by_axis_within_one_100_nm_grain_W_per_m_K": {"a": 2.8, "b": 2.8, "c": 2.1}, "frequency_below_which_heat_is_carried_in_100_nm_grains_cm-1": {"50%": 53, "90%": 143}, "percent_of_heat_by_the_lowest_three_branches_in_100_nm_grains": 59, "lattice_thermal_diffusivity_mm2_per_s": 2.8, "isochoric_heat_capacity_MJ_per_m3_K": 1.78, "heat_carriers": {"median_free_path_nm": 110, "median_speed_km_per_s": 2.5, "median_lifetime_ps": 37, "percent_of_heat_capacity_that_carries_half_the_heat": 0.43}, "frequency_below_which_heat_is_carried_cm-1": {"50%": 37, "90%": 109}, "percent_of_heat_by_frequency_cm-1": {"0 to 20": 17, "20 to 40": 35, "40 to 60": 24, "60 to 80": 8, "80 to 100": 5, "100 to 120": 3, "120 to 140": 3, "140 to 160": 2, "over 160": 4}, "percent_of_heat_by_branch": {"1": 30, "2": 26, "3": 22, "4": 4, "5": 6, "6": 2, "7 to 24": 11}, "modes_that_carry_the_most_heat": [{"branch": 3, "at": "q = (1/11, 0, 0)", "equivalent_wavevectors": 4, "frequency_cm-1": 25, "speed_km_per_s": 4.7, "lifetime_ps": 94, "percent_of_heat": 5.7}, {"branch": 3, "at": "q = (1/11, 0, 1/5)", "equivalent_wavevectors": 8, "frequency_cm-1": 40, "speed_km_per_s": 4.6, "lifetime_ps": 43, "percent_of_heat": 4.7}, {"branch": 1, "at": "q = (1/11, 0, 1/5)", "equivalent_wavevectors": 8, "frequency_cm-1": 18, "speed_km_per_s": 2.2, "lifetime_ps": 170, "percent_of_heat": 4.4}, {"branch": 2, "at": "q = (1/11, 0, 0)", "equivalent_wavevectors": 4, "frequency_cm-1": 17, "speed_km_per_s": 3.1, "lifetime_ps": 150, "percent_of_heat": 4.0}, {"branch": 3, "at": "q = (0, 0, 1/5)", "equivalent_wavevectors": 2, "frequency_cm-1": 27, "speed_km_per_s": 4.4, "lifetime_ps": 110, "percent_of_heat": 3.4}, {"branch": 1, "at": "q = (1/11, 0, 0)", "equivalent_wavevectors": 4, "frequency_cm-1": 16, "speed_km_per_s": 3.0, "lifetime_ps": 110, "percent_of_heat": 2.7}, {"branch": 2, "at": "q = (1/11, 1/11, 1/5)", "equivalent_wavevectors": 8, "frequency_cm-1": 25, "speed_km_per_s": 2.5, "lifetime_ps": 94, "percent_of_heat": 2.6}, {"branch": 1, "at": "q = (1/11, 1/11, 0)", "equivalent_wavevectors": 4, "frequency_cm-1": 18, "speed_km_per_s": 2.4, "lifetime_ps": 180, "percent_of_heat": 2.5}], "heat_capacity_weighted_anharmonic_linewidth_percent_of_frequency": 1.6, "cubic_forces_at_classical_thermal_displacements_percent_of_harmonic": 24, "four_phonon_percent_of_heat_carrying_phonons_scattering": 19, "tunnelling_percent_of_conductivity": 3}, "structure": {"cell": {"a": 5.754, "c": 10.965}, "sites": [["Cd", "2a", 0, 0, 0], ["Zn", "2c", 0, 0.5, 0.25], ["Si", "2b", 0, 0, 0.5], ["Si", "2d", 0, 0.5, 0.75], ["As", "8g", 0.2232, 0.2391, 0.63]], "relaxed_in": "r²SCAN", "starting_structure": "a calculated one from the Open Quantum Materials Database"}, "ground_state": {"method": "r²SCAN", "program": "dft", "energy_above_hull_meV_per_atom": 12, "magnetic_order": "none"}, "notes_on_the_results": {"notes": ["The conductivity would be 25% higher without four-phonon scattering, and 1% lower in the relaxation-time approximation.", "Our own correction for the longest sound waves, which phono3py's mesh samples poorly, gives 16% of the conductivity.", "Tunnelling isn't calculated again for the mean values without four-phonon scattering, with one isotope of each element and in grains, but is held at 0.15 W/(m K).", "By the fitted force constants, the lowest optical mode at Γ is 63 cm⁻¹, moving the atoms mostly perpendicular to c, with 40% of its kinetic energy on As, 36% on Cd and 22% on Zn; and the lowest mode of the waves that double the cell, at q = (1/2, 1/2, 0), is 52 cm⁻¹, moving the atoms mostly perpendicular to c, with 54% of its kinetic energy on Cd and 37% on As.", "A separate calculation of its harmonic spectrum, by frozen waves, found no imaginary mode at its own wavevectors."]}, "run_times": {"this_property": ["Drawing of randomly displaced supercells: 1 s on 4 vCPUs (AMD EPYC).", "r²SCAN single point, 64 runs: from 10 s (40 atoms, 9 k-points) to 35 s (24 atoms, 32 k-points) on 16 vCPUs, summing to 17 min.", "r²SCAN single point, 118 runs: from 12 s (24 atoms, 9 k-points) to 38 s (32 atoms, 12 k-points) on 4 vCPUs (AMD EPYC), summing to 53 min.", "r²SCAN DFPT permittivity and Born charges with their ground state (8 atoms, 128 k-points, 9×9×9 k-mesh for the density and further k-points of its own for the field's response): 55 s on 16 vCPUs (AMD EPYC).", "phono3py and FourPhonon, phonon Boltzmann transport with three-phonon scattering and randomly sampled four-phonon processes, after a fit of force constants to given forces (8 atoms, 1,210 three-phonon q-points): 2.2 min on 16 vCPUs (AMD EPYC).", "Together these used 8.8 vCPU-hours."]}}